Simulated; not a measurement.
{"formula": "Ca2ScGaTe5", "space_group": "Cmc2_1", "property": "surface energy and band edges", "of": {"face": "(0 2 1)", "terminations": ["half a plane of Te, with Te at 0.86 Å beneath it as cut", "half a plane of Te, with Te at 0.18 Å beneath it as cut"]}, "method": {"name": "r²SCAN+rVV10 on a slab", "program": "dft"}, "notes": ["The cut leaves half of one plane on each side, and a face that ends in a whole plane can have very different values.", "The cut breaks 8.7 Ca–Te (3.28 to 3.56 Å), 2.9 Ga–Te (2.65 Å) and 2.9 Sc–Te (3.06 Å) bonds per nm², besides 1.5 Ca–Te (3.95 Å) contacts, for the two new faces together.", "The slab's two sides differ, so its energy and stress are their means, and any pair of numbers is in the order of the terminations.", "The slab is bare and stoichiometric. A learned potential (PET-OMat) chose its cut and starting positions, from which r²SCAN+rVV10 relaxed it, with its middle held.", "The values leave out spin–orbit coupling.", "The remaining notes are on the crystal's structure and ground state.", "Without spin–orbit coupling, a narrow gap in r²SCAN+rVV10 of a compound of Sb, Te, Hg or Tl can be too wide as well as too narrow.", "With spin–orbit coupling a gap in r²SCAN+rVV10 is usually too narrow, so it needn't be nearer the real one than the gap without."], "caution": "Some of these results are doubtful; see the notes after them.", "values": {"mean_surface_energy_J_per_m2": null, "ionisation_energy_eV": null, "electron_affinity_eV": null}, "structure": {"cell": {"a": 4.19, "b": 19.127, "c": 13.39}, "sites": [["Ca", "4a", 0, 0.119, 0], ["Ca", "4a", 0, 0.1279, 0.3561], ["Sc", "4a", 0, 0.2056, 0.6529], ["Ga", "4a", 0, 0.4397, 0.2441], ["Te", "4a", 0, 0.0466, 0.6273], ["Te", "4a", 0, 0.2903, 0.004], ["Te", "4a", 0, 0.3091, 0.3107], ["Te", "4a", 0, 0.3553, 0.6746], ["Te", "4a", 0, 0.4971, 0.9115]], "relaxed_in": "r²SCAN+rVV10", "starting_structure": "a calculated one from the Alexandria database", "slab": {"atoms": 36, "thickness_A": 15.6, "surface_cell": {"a": 4.19, "b": 16.59, "gamma": 82.7}}}, "ground_state": {"method": "r²SCAN+rVV10", "program": "dft", "energy_above_hull_meV_per_atom": 53, "magnetic_order": "none"}, "notes_on_the_results": {"notes": ["More than 3.5 Å below the face, neighbouring atoms move 0.5 Å against each other as the slab relaxes, so it may no longer be a piece of this crystal. So its figures are unreliable, and none is given as a value."], "on_the_method": {"known_error": "None applies, since it gives no value."}}, "run_times": {"this_property": ["The learned potential PET-OMat, first guess at the structure, which DFT may not use (18 atoms): 12 s on 4 vCPUs (AMD EPYC).", "The learned potential PET-OMat, screening and relaxations of candidate slabs, 4 runs (at most 128 atoms): from 38 s (1 face) to 6.0 min (15 faces) on 16 vCPUs (AMD EPYC), summing to 11 min.", "r²SCAN+rVV10 relaxation in a fixed cell, 9 runs (cell with vacuum): from 36 s (36 atoms, 12 k-points, 7 steps) to 8.2 min (90 atoms, 4 k-points, 6 steps) on 16 vCPUs, summing to 25 min.", "r²SCAN+rVV10 single point, 25 runs: from 10 s (18 atoms, 63 k-points) to 4.0 min (36 atoms, 78 k-points, cell with vacuum) on 16 vCPUs, summing to 38 min.", "r²SCAN+rVV10 single point with band energies, 5 runs: from 8 s (18 atoms, 60 k-points, bands at 1 k-point) to 26 min (144 atoms, 6 k-points, bands at 9 k-points, cell with vacuum) on 16 vCPUs, summing to 44 min.", "r²SCAN+rVV10 single point with band energies (18 atoms, 40 k-points, bands at 1 k-point): 79 s on 4 vCPUs (Intel Xeon).", "HSE06 single point (18 atoms, 40 k-points): 83 s on 32 vCPUs (Intel Xeon).", "HSE06 single point, 2 runs (36 atoms, 8 k-points, cell with vacuum): 1.9 to 5.2 min each on 16 vCPUs (Intel Xeon).", "Together these used 34 vCPU-hours.", "These runs were for 8 cuts of its faces together."]}}